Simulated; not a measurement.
{"formula": "YGe2NbO8", "space_group": "I-4m2", "property": "effective masses", "method": {"name": "r²SCAN without spin–orbit coupling or phonons, as the bare bands' conductivity masses, averaged over each edge's carriers at 300 K", "program": "The DFT code and BoltzTraP2 26.3.1", "known_error": "We have no test on bands as narrow as its holes', whose masses depend strongly on the functional, and whose real carriers often hop as small polarons, while in our tests the electrons' masses of 12 semiconductors were 8% off HSE06's."}, "notes": ["A carrier's mass is the harmonic mean over directions.", "The distance to the next band is the least at one k-point, among the states within 0.1 eV of the edge.", "Coordinates of k are in the reciprocal axes of the conventional cell.", "The remaining notes are on the crystal's structure and ground state.", "In a wide-gap oxide of Ti, V, Nb, Ta, Mo or W, the gap in r²SCAN is typically 0 to 15% below the measured edge of absorption, by our tests."], "structure": {"cell": {"a": 6.78, "c": 6.218}, "sites": [["Y", "2a", 0, 0, 0], ["Ge", "2b", 0, 0, 0.5], ["Ge", "2c", 0, 0.5, 0.25], ["Nb", "2d", 0, 0.5, 0.75], ["O", "8i", 0.1988, 0, 0.3193], ["O", "8i", 0.3242, 0, 0.9543]], "relaxed_in": "r²SCAN", "starting_structure": "a calculated one from the Alexandria database"}, "values": {"electron_mass_mₑ": 3.0, "electron_masses_by_direction_mₑ": {"in the ab plane": 2.4, "along c": 5.1}, "electron_density_of_states_mass_mₑ": 5.3, "effective_density_of_conduction_states_at_300_K_per_cm3": 3e+20, "conduction_bottom_at": "zone-boundary point k = (0.5, 0.5, 0)", "distance_to_the_next_conduction_band_eV": 0.93, "hole_mass_mₑ": 3.2, "hole_masses_by_direction_mₑ": {"in the ab plane": 2.7, "along c": 4.8}, "hole_density_of_states_mass_mₑ": 4.9, "effective_density_of_valence_states_at_300_K_per_cm3": 2.7e+20, "valence_top_at": "near k = (0, 0, 0.21)", "distance_to_the_next_valence_band_eV": 0.04}, "ground_state": {"method": "r²SCAN", "program": "dft", "energy_above_hull_meV_per_atom": 117, "magnetic_order": "none"}, "run_times": {"this_property": ["r²SCAN single point with band energies, 3 runs (12 atoms, 4×4×4 k-mesh): from 5 s (bands at 1 k-point) to 14 s (bands at 46 k-points) on 4 vCPUs (AMD EPYC), summing to 31 s.", "r²SCAN single point with band energies, 4 runs (12 atoms, 4×4×4 k-mesh): from 12 s (bands at 253 k-points) to 19 s (bands at 320 k-points) on 16 vCPUs (AMD EPYC), summing to 59 s.", "BoltzTraP2, band interpolation and Boltzmann transport (12 atoms, 7 bands, 561 irreducible k-points): 31 s on 4 vCPUs (Intel Xeon).", "Together these used 20 vCPU-minutes."]}}